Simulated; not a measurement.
{"material": "amorphous SiO₂/largely crystalline HfO₂ with an oxide layer of 50% Al and 50% Hg", "family": "dipole layers between amorphous silica and largely crystalline hafnia", "design": {"dopant": "Hg", "codopant": "Al", "share": 50}, "added_cations_1e14_per_cm2": {"Al": 3.63, "Hg": 3.63}, "method": "Learned potentials made this structure. NEP89 quenched the two films, and PET-MAD relaxed them, and then, with every mass set to 25 u, melted the middle of the stack at 5000 K, held it at 3200 K for 4.5 ps, cooled it to 1400 K in 9 ps and then to 100 K, and relaxed it. r²SCAN at 500 eV (PAW, Γ point, dipole correction) then relaxed it for up to 12 steps, towards 0.12 eV/Å. Atoms tagged 0 stayed where the potentials put them, and those tagged 2 moved as one body. The undoped stacks' and crystalline oxides' values were calculated beforehand in the DFT code, with the same PAW files. A threshold shift is the vacuum step of a blank, which is the same stack with a layer of HfO₂, less this stack's.", "check_against_measurements": "This method missed its check: for six elements, differences between mean shifts were 0.32 V off, where 0.25 was allowed and predicting no change gives 0.44. That supports a large change's direction, and not its size. The other quantities are unchecked. Measured with Al alone, in other stacks: +40 mV for each 10¹⁴/cm² (Suarez-Segovia et al., IEEE Electron Device Letters), and +0.12 V for 0.56 nm of its oxide (Zheng et al., IEEE Transactions on Electron Devices, 2022). No measured shift was compared for Hg.", "limits": "There is no silicon channel, gate metal or fixed charge, and the layer was put at the interface by hand. The potentials have no explicit long-range electrostatics. PET-MAD's energies favour large dipoles more than r²SCAN's do, so it probably exaggerates differences between layers. The slab's free faces can set its gap. The melt's height is fixed by an assumed volume for each oxide, which the added thickness mostly repeats.", "note": "This is one small glass. Its step scatters from glass to glass by 0.6 to 1.2 V, depending on the layer, so only the mean of many is a prediction. A state's shares are as the DFT code divides it among the atoms, and another division would give other shares.", "zero_of_the_shifts": "The blank only adds HfO₂ to HfO₂, which should shift nothing, yet its vacuum step lies 0.26 ± 0.05 V from that of the stack with no layer, for an unknown cause. So the zero of these shifts is unsure by about that much, and those from the blank were mostly more negative than the measured ones.", "threshold_shift_of_all_cells_V": {"mean": -0.323, "standard_error": 0.075, "cells": 103, "mean_from_the_stack_with_no_layer": -0.052}, "r2SCAN": {"vacuum_step_hafnia_less_silica_eV": -1.083, "slab_gap_eV": 1.607, "highest_filled_state_shares": {"O": 0.81, "Si": 0.05, "Hf": 0.0, "Al": 0.0, "Hg": 0.14}, "lowest_empty_state_shares": {"O": 0.46, "Si": 0.02, "Hf": 0.03, "Al": 0.01, "Hg": 0.48}, "threshold_shift_V": -0.597, "largest_force_left_eV_per_angstrom": 0.499, "dopants": {"Al": {"effective_coordination_number": 4.37, "oxygen_bond_angstrom": 1.799, "share_of_its_oxygens_on_Si": 0.24, "share_of_its_oxygens_on_Hf": 0.88}, "Hg": {"effective_coordination_number": 2.44, "oxygen_bond_angstrom": 2.098, "share_of_its_oxygens_on_Si": 0.67, "share_of_its_oxygens_on_Hf": 0.33}}, "Si_O_Si_bridges": 42, "oxygens_on_one_Si": 12, "O_O_bonds": 0}, "structure_from_the_learned_potentials": {"cell_angstrom": [10.5, 10.5, 29.0], "elements": "O O Si O O Si O Si Si O O O Si O O O O O O O O O O Si O O O O O Si Si O Si Si O O O O Si O O O O Si Si O Si Si Si O O Si Si O Si O O O Si O O O Si O Si O O Si O O O Si O O Hf O O O Hf O Hf O O O O O O Hf O O Hf O O O O O Hf O Hf O Hf O Hf O Hf Hf O Hf Hf Hf O Hf O O Hf O O Hf O Hf O Hf O O O O O O O O Hf Hf O Hf O O O O Hf O Hf O O O O Al Hg O Al O O Hg O Al O Hg Hg O Al O O O", "tags": "101110010000011110111100011001100101111000100010100000101101001000011010121221211211122112111121122211222212222121212122112212211112111222211212111111111111111111", "positions_angstrom": [[6.721, 6.689, 11.124], [4.267, 9.809, 8.916], [1.178, 0.792, 11.706], [7.963, 10.372, 18.099], [0.48, 9.817, 12.056], [1.011, 0.326, 6.869], [6.202, 9.382, 6.996], [7.093, 0.034, 12.044], [4.406, 6.244, 7.337], [1.91, 1.123, 5.767], [3.037, 5.492, 7.728], [6.726, 3.792, 5.308], [10.164, 8.204, 6.756], [1.043, 6.349, 10.129], [8.06, 0.1, 13.388], [1.94, 1.145, 13.087], [8.404, 3.523, 11.824], [7.624, 4.59, 7.726], [2.643, 8.598, 10.413], [5.579, 10.302, 12.598], [10.496, 1.762, 11.327], [2.316, 0.625, 10.518], [8.337, 10.475, 7.986], [10.288, 6.881, 9.297], [7.386, 8.302, 9.034], [2.126, 4.046, 9.519], [7.655, 9.216, 11.324], [5.408, 3.419, 7.59], [9.9, 5.67, 8.291], [2.958, 7.664, 11.705], [5.262, 9.018, 13.539], [10.489, 1.35, 7.574], [3.357, 1.663, 6.294], [1.987, 5.156, 10.689], [8.288, 2.269, 6.654], [1.326, 2.281, 17.519], [3.234, 6.119, 11.23], [8.152, 5.0, 15.462], [7.698, 7.799, 10.538], [9.252, 4.658, 5.804], [2.946, 2.609, 7.575], [0.332, 9.541, 6.143], [4.251, 8.096, 12.619], [2.288, 4.052, 7.903], [7.985, 3.82, 6.336], [8.599, 2.178, 9.29], [7.766, 2.717, 10.592], [4.647, 9.438, 7.375], [2.739, 9.961, 9.492], [0.233, 6.815, 6.121], [1.908, 10.267, 8.093], [6.268, 4.406, 8.579], [8.918, 1.454, 7.892], [4.84, 5.424, 5.972], [2.761, 2.433, 16.716], [10.433, 8.205, 8.37], [1.63, 7.646, 12.716], [6.566, 3.706, 9.99], [7.622, 9.087, 7.649], [9.212, 7.205, 10.455], [4.16, 0.255, 6.522], [5.475, 5.844, 8.546], [8.207, 9.172, 14.204], [4.175, 7.852, 7.128], [10.364, 5.351, 6.759], [8.543, 8.26, 6.596], [1.026, 4.237, 6.902], [0.534, 8.757, 13.25], [10.5, 9.516, 17.656], [4.233, 2.712, 5.378], [7.055, 1.36, 11.175], [5.255, 3.833, 5.993], [8.162, 8.002, 18.946], [6.693, 0.793, 23.632], [3.97, 2.529, 19.589], [6.696, 4.292, 23.642], [1.442, 0.791, 23.632], [7.646, 2.228, 16.104], [2.738, 9.533, 23.263], [8.436, 9.548, 15.769], [5.799, 5.904, 19.028], [9.463, 2.54, 21.873], [5.358, 0.577, 20.129], [9.2, 2.492, 18.167], [1.121, 9.348, 14.698], [9.135, 7.792, 23.684], [6.741, 6.039, 21.68], [7.82, 3.971, 17.131], [0.199, 0.813, 19.992], [6.738, 9.542, 21.675], [1.183, 7.906, 16.497], [2.816, 0.468, 19.651], [4.046, 2.202, 17.701], [2.965, 3.93, 16.105], [6.742, 2.549, 21.678], [3.788, 5.847, 18.571], [0.496, 2.73, 19.227], [1.49, 6.037, 21.68], [2.74, 2.536, 23.266], [6.694, 7.794, 23.634], [6.804, 9.462, 19.491], [4.624, 9.347, 14.958], [7.99, 9.539, 23.259], [4.21, 9.535, 21.873], [0.076, 0.79, 22.159], [7.99, 2.538, 23.263], [5.118, 9.514, 18.322], [7.99, 6.039, 23.265], [2.739, 6.034, 23.268], [0.075, 7.789, 22.159], [3.883, 7.786, 23.69], [4.29, 8.577, 16.735], [3.888, 4.285, 23.692], [9.5, 7.332, 16.868], [5.324, 7.787, 22.162], [0.244, 7.757, 20.055], [4.212, 6.037, 21.88], [9.028, 1.115, 16.727], [1.442, 7.786, 23.635], [0.079, 4.29, 22.163], [5.198, 4.15, 20.044], [1.239, 9.627, 19.359], [9.135, 0.787, 23.684], [9.462, 9.541, 21.867], [5.618, 7.8, 20.074], [3.883, 0.781, 23.686], [1.492, 2.546, 21.679], [5.066, 5.32, 14.471], [10.467, 4.609, 19.993], [2.887, 8.251, 19.858], [4.341, 5.39, 16.253], [5.329, 4.289, 22.166], [7.745, 5.295, 18.894], [2.254, 6.323, 19.649], [2.396, 3.668, 19.543], [4.215, 2.539, 21.879], [1.488, 9.537, 21.676], [9.138, 4.288, 23.686], [5.324, 0.787, 22.16], [3.039, 7.088, 16.022], [9.552, 6.216, 18.941], [1.446, 4.289, 23.641], [2.711, 1.238, 15.659], [9.463, 6.039, 21.876], [0.546, 6.292, 15.166], [1.424, 0.7, 14.684], [4.281, 2.881, 12.665], [6.78, 8.379, 13.91], [4.038, 9.705, 19.793], [9.765, 4.864, 17.415], [2.45, 9.143, 17.488], [6.05, 5.817, 12.809], [1.524, 4.262, 11.951], [8.819, 8.861, 17.467], [5.862, 4.515, 17.34], [9.482, 2.375, 13.245], [1.172, 5.192, 13.639], [10.29, 1.384, 15.055], [9.567, 5.822, 15.958], [1.136, 6.587, 18.064], [9.492, 8.299, 13.63], [5.515, 7.053, 17.162]]}, "structure_after_r2SCAN": {"cell_angstrom": [10.5, 10.5, 29.0], "elements": "O O Si O O Si O Si Si O O O Si O O O O O O O O O O Si O O O O O Si Si O Si Si O O O O Si O O O O Si Si O Si Si Si O O Si Si O Si O O O Si O O O Si O Si O O Si O O O Si O O Hf O O O Hf O Hf O O O O O O Hf O O Hf O O O O O Hf O Hf O Hf O Hf O Hf Hf O Hf Hf Hf O Hf O O Hf O O Hf O Hf O Hf O O O O O O O O Hf Hf O Hf O O O O Hf O Hf O O O O Al Hg O Al O O Hg O Al O Hg Hg O Al O O O", "tags": "101110010000011110111100011001100101111000100010100000101101001000011010121221211211122112111121122211222212222121212122112212211112111222211212111111111111111111", "positions_angstrom": [[6.721, 6.84, 11.205], [4.267, 9.809, 8.916], [1.305, 1.085, 11.529], [7.901, 10.605, 17.869], [0.622, 10.155, 12.029], [1.011, 0.326, 6.869], [6.202, 9.382, 6.996], [7.028, 0.124, 11.862], [4.406, 6.244, 7.337], [1.91, 1.123, 5.767], [3.037, 5.492, 7.728], [6.726, 3.792, 5.308], [10.164, 8.204, 6.756], [1.034, 6.33, 10.139], [7.925, 0.308, 13.231], [2.117, 1.488, 12.945], [8.392, 3.574, 11.764], [7.624, 4.59, 7.726], [2.564, 8.676, 10.361], [5.495, 10.33, 12.315], [10.658, 2.07, 11.17], [2.476, 0.76, 10.445], [8.337, 10.475, 7.986], [10.288, 6.881, 9.297], [7.386, 8.302, 9.034], [2.175, 4.035, 9.53], [7.738, 9.343, 11.226], [5.408, 3.419, 7.59], [9.9, 5.67, 8.291], [2.916, 7.736, 11.621], [5.22, 9.122, 13.349], [10.489, 1.35, 7.574], [3.357, 1.663, 6.294], [2.041, 5.184, 10.642], [8.288, 2.269, 6.654], [1.243, 2.366, 17.285], [3.248, 6.194, 11.168], [7.931, 5.258, 15.098], [7.735, 7.867, 10.537], [9.252, 4.658, 5.804], [2.946, 2.609, 7.575], [0.332, 9.541, 6.143], [4.204, 8.115, 12.555], [2.288, 4.052, 7.903], [7.985, 3.82, 6.336], [8.599, 2.178, 9.29], [7.747, 2.774, 10.528], [4.647, 9.438, 7.375], [2.76, 10.021, 9.452], [0.233, 6.815, 6.121], [1.908, 10.267, 8.093], [6.268, 4.406, 8.579], [8.918, 1.454, 7.892], [4.84, 5.424, 5.972], [2.65, 2.617, 16.515], [10.433, 8.205, 8.37], [1.548, 7.78, 12.574], [6.55, 3.789, 10.021], [7.622, 9.087, 7.649], [9.23, 7.227, 10.476], [4.16, 0.255, 6.522], [5.475, 5.844, 8.546], [8.138, 9.379, 14.008], [4.175, 7.852, 7.128], [10.364, 5.351, 6.759], [8.543, 8.26, 6.596], [1.026, 4.237, 6.902], [0.522, 8.957, 13.08], [10.405, 9.72, 17.353], [4.233, 2.712, 5.378], [6.936, 1.469, 11.048], [5.255, 3.833, 5.993], [8.001, 8.171, 18.619], [6.562, 0.994, 23.27], [3.887, 2.699, 19.306], [6.565, 4.493, 23.28], [1.311, 0.992, 23.27], [7.629, 2.4, 15.794], [2.606, 9.734, 22.901], [8.358, 9.77, 15.554], [5.744, 6.093, 18.725], [9.332, 2.741, 21.511], [5.226, 0.793, 19.764], [9.135, 2.73, 17.894], [1.145, 9.538, 14.503], [9.003, 7.993, 23.322], [6.61, 6.24, 21.318], [7.709, 4.158, 16.776], [0.084, 0.987, 19.653], [6.607, 9.743, 21.313], [1.059, 8.056, 16.238], [2.721, 0.645, 19.311], [3.989, 2.458, 17.402], [2.744, 4.105, 15.842], [6.611, 2.75, 21.316], [3.688, 5.983, 18.151], [0.405, 2.912, 18.988], [1.359, 6.238, 21.318], [2.609, 2.737, 22.904], [6.563, 7.995, 23.272], [6.676, 9.666, 19.173], [4.553, 9.593, 14.713], [7.858, 9.74, 22.897], [4.079, 9.736, 21.511], [-0.055, 0.991, 21.797], [7.859, 2.739, 22.901], [5.007, 9.697, 17.975], [7.859, 6.24, 22.903], [2.607, 6.235, 22.906], [-0.056, 7.99, 21.797], [3.752, 7.987, 23.328], [4.171, 8.739, 16.437], [3.757, 4.486, 23.33], [9.388, 7.56, 16.58], [5.193, 7.988, 21.8], [0.125, 7.929, 19.671], [4.081, 6.238, 21.518], [8.98, 1.304, 16.529], [1.31, 7.987, 23.273], [-0.052, 4.491, 21.801], [5.085, 4.357, 19.678], [1.138, 9.813, 19.054], [9.003, 0.988, 23.322], [9.33, 9.742, 21.505], [5.476, 7.992, 19.711], [3.751, 0.982, 23.324], [1.361, 2.747, 21.317], [4.675, 4.833, 14.04], [10.373, 4.813, 19.631], [2.796, 8.386, 19.514], [4.158, 5.544, 16.077], [5.198, 4.49, 21.804], [7.639, 5.447, 18.564], [2.146, 6.451, 19.327], [2.313, 3.881, 19.215], [4.083, 2.74, 21.517], [1.357, 9.738, 21.314], [9.006, 4.489, 23.324], [5.192, 0.988, 21.798], [2.95, 7.218, 15.667], [9.442, 6.4, 18.611], [1.314, 4.49, 23.279], [2.725, 1.466, 15.396], [9.331, 6.24, 21.514], [0.324, 6.571, 14.84], [1.42, 0.833, 14.492], [3.53, 3.098, 13.417], [6.734, 8.526, 13.755], [3.926, 9.864, 19.468], [9.599, 5.087, 17.012], [2.347, 9.288, 17.176], [5.921, 5.75, 12.675], [1.677, 4.308, 11.97], [8.721, 9.074, 17.225], [5.745, 4.696, 16.989], [9.455, 2.515, 13.157], [1.113, 5.364, 13.513], [10.318, 1.525, 14.83], [9.334, 6.094, 15.61], [1.046, 6.691, 17.735], [9.458, 8.586, 13.408], [5.409, 7.204, 16.775]]}, "run_times": ["melt and quench of 2 cells with the learned potential PET-MAD, 64 runs (162 atoms): 2,296 to 6,358 s each on 4 vCPUs (AMD EPYC, Intel Xeon).", "r²SCAN relaxation, 126 runs (162 atoms): 115 to 1,462 s each on 16 vCPUs (AMD EPYC, Intel Xeon).", "HSE06 single point, 4 runs (162 atoms): 617 to 666 s each on 16 vCPUs (AMD EPYC)."]}